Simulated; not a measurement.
{"formula": "Mn3Ir", "space_group": "Pm-3m", "property": "thermal expansion", "method": {"name": "the quasi-harmonic approximation to first order (Grüneisen's relation), by finite displacements in r²SCAN", "program": "The DFT code for the forces and stresses, with our own scripts for the phonons and their sums", "known_error": "In our test of r²SCAN on 24 metals, mostly elements, the mean coefficient near 300 K was typically 10% from the measured one, and nine in ten were within 27%."}, "notes": ["The phonons are frozen waves at 6 special wavevectors, in supercells of up to 24 atoms, with the crystal pulled and pushed by up to 0.8%.", "The modes and the stiffness are kept as at 0 K, so above 300 K a real crystal's coefficient usually rises further than these do.", "The full quasi-harmonic approximation, which lets the crystal soften as it swells, is no surer than the first order. Here the full approximation takes each frequency as a straight line in the strain. In our test on seven cubic crystals, a fifth to a third of its rise over the first-order value came from that simplification.", "The listed modes are at the volume of 0 K, and their Grüneisen parameters are for pressure from all sides. A single mode's is less sure than a group's, above all at a low frequency.", "Left out are defects, melting and other changes of phase, and any anharmonicity beyond the modes' shift with strain.", "The spins are held in their order of 0 K at every temperature, so the change of volume as that order is lost, as in Invar, is left out too, as is their heat capacity.", "In our test the first-order coefficient in plain r²SCAN was 15% too low for Ti, and 11% for Cu.", "In our test of r²SCAN on magnetic metals, the mean coefficient was 1% too high for Fe, 18% too high for Co, 19% too low for Ni (against values from memory), and 2.4 times the measured one for Cr, which is near its Néel point.", "A mean coefficient is over the directions, and at one temperature unless a range is named. The bulk moduli are Reuss's bound. Those at 0 and 300 K are the static lattice's at those temperatures' volumes, so they have only the softening that comes from swelling. The modes are grouped by frequency, and their Grüneisen parameters are weighted by heat capacity. Those, the thermal pressures and any compliances are at the volume of 0 K with zero-point motion, and the mean coefficient is the thermal pressure over three times the modulus there.", "Wavevectors q are in the reciprocal axes of the conventional cell.", "The values leave out spin–orbit coupling.", "The remaining notes are on the crystal's structure and ground state.", "r²SCAN can give a metal moments that are too large, or that the real one lacks, and can choose the wrong order.", "r²SCAN's large moments on Mn made several metals' volumes over 5% too large in our tests."], "caution": "The crystal's structure or ground state is in some doubt; see the notes after the results.", "values": {"mean_linear_expansion_at_300_K_1e-6_per_K": 11.1, "mean_linear_expansion_by_temperature_1e-6_per_K": {"100 K": 7.0, "200 K": 10.2, "300 K": 11.1, "400 K": 11.4, "500 K": 11.6, "700 K": 11.7, "1000 K": 11.8, "1300 K": 11.9}, "mean_linear_expansion_from_300_to_1000_K_1e-6_per_K": 11.6, "fully_quasi_harmonic_expansion_at_300_K_1e-6_per_K": 11.7, "mean_gruneisen_parameter_at_300_K": 1.63, "mean_frequency_by_third_of_the_modes_cm-1": {"lowest": 111, "middle": 183, "highest": 244}, "gruneisen_parameter_by_third_of_the_modes": {"lowest": 1.6, "middle": 1.6, "highest": 1.6}, "part_of_mean_expansion_by_third_of_the_modes_1e-6_per_K": {"lowest": 3.8, "middle": 3.7, "highest": 3.5}, "thermal_pressure_at_300_K_MPa_per_K": 4.6, "zero_point_swelling_percent_of_volume": 0.45, "volume_at_300_K_Å3_per_atom": 14.06, "density_at_300_K_g_per_cm3": 10.54, "static_bulk_modulus_GPa": 140, "bulk_modulus_at_0_K_GPa": 138, "bulk_modulus_at_300_K_GPa": 134, "heat_capacity_at_constant_pressure_at_300_K_J_per_K_mol_atoms": 24.0, "specific_heat_at_300_K_J_per_g_K": 0.269, "electrons_part_of_heat_capacity_J_per_K_mol_atoms": 0.3, "calculated_wavevectors": [{"at": "q = (1/6, 1/6, 0)", "percent_of_zone": 14.8, "modes_as_cm-1_and_gruneisen_parameter": [[47, 1.0], [67, 1.4], [94, 1.9], [155, 1.6], [164, 1.5], [185, 1.58], [193, 1.99], [194, 1.78], [217, 1.78], [243, 1.53], [250, 1.56], [274, 1.52]]}, {"at": "q = (1/2, 1/6, 0)", "percent_of_zone": 14.8, "modes_as_cm-1_and_gruneisen_parameter": [[107, 1.7], [107, 1.6], [123, 1.8], [160, 1.1], [164, 1.3], [191, 2.08], [208, 1.45], [208, 1.91], [209, 1.99], [226, 1.4], [244, 1.31], [262, 1.73]]}, {"at": "M", "percent_of_zone": 3.7, "modes_as_cm-1_and_gruneisen_parameter": [[112, 1.4], [112, 1.4], [122, 2.1], [136, 0.2], [151, 2.6], [189, 1.01], [200, 2.08], [200, 2.08], [207, 1.83], [207, 1.83], [258, 1.24], [299, 1.65]]}, {"at": "q = (1/3, 1/6, 1/6)", "percent_of_zone": 29.6, "modes_as_cm-1_and_gruneisen_parameter": [[79, 1.8], [89, 1.4], [118, 2.1], [160, 1.5], [163, 1.4], [171, 1.97], [203, 1.83], [207, 1.43], [219, 1.82], [236, 1.72], [246, 1.52], [275, 1.49]]}, {"at": "q = (1/2, 1/3, 1/6)", "percent_of_zone": 29.6, "modes_as_cm-1_and_gruneisen_parameter": [[95, 1.6], [109, 1.4], [116, 1.9], [152, 1.0], [156, 2.4], [166, 1.4], [192, 2.04], [197, 1.37], [227, 1.83], [245, 1.77], [254, 1.26], [255, 1.77]]}, {"at": "q = (1/2, 1/2, 1/3)", "percent_of_zone": 7.4, "modes_as_cm-1_and_gruneisen_parameter": [[101, 1.5], [102, 1.4], [102, 1.4], [137, 0.3], [137, 2.6], [137, 2.6], [149, 2.5], [158, 0.9], [243, 1.92], [243, 1.92], [277, 1.26], [278, 1.89]]}]}, "measured": ["Measured: density 11070 kg/m³ (L12 (AuCu3 type))."], "structure": {"cell": {"a": 3.817}, "sites": [["Mn", "3c", 0, 0.5, 0.5], ["Ir", "1a", 0, 0, 0]], "relaxed_in": "r²SCAN", "starting_structure": "a calculated one from the Alexandria database"}, "ground_state": {"method": "r²SCAN", "program": "dft", "energy_above_hull_meV_per_atom": 0, "magnetic_order": "ferrimagnetic"}, "notes_on_the_results": {"notes": ["As a check, a set that samples the zone more coarsely (3 special wavevectors, in supercells of up to 16 atoms) gives a mean coefficient of 11.0 × 10⁻⁶/K and a mean Grüneisen parameter of 1.62. Both sets were chosen by the learned potential PET-OMat, which gives 4.3 × 10⁻⁶/K for the mean coefficient, on a structure that the potential relaxed and DFT didn't.", "In the coarser set of wavevectors, the Grüneisen parameters of the groups of modes differ by up to 0.03, and their mean frequencies by up to 1%.", "No mode at these wavevectors has a negative Grüneisen parameter.", "In DFT the crystal has no imaginary mode at the wavevectors that were calculated for these numbers, near the volume that zero-point motion gives it. The electrons are smeared by 0.25 eV, which can hide an instability that comes from states near the Fermi level. The crystal is stable throughout the zone in the learned potential PET-OMat, on a structure that the potential relaxed and DFT didn't.", "A separate calculation of its harmonic spectrum, by frozen waves, found no imaginary mode at its own wavevectors.", "The remaining notes are on the crystal's structure and ground state.", "A non-collinear magnetic order, of which none was calculated, is likely to be lower.", "In its magnetic order, a distortion strains the crystal by up to 2.2%, which is averaged out in the structure that is given."]}, "run_times": {"this_property": ["The learned potential PET-OMat, relaxation, and quasi-harmonic phonons in supercells (4-atom unit cell): 39 s on 4 vCPUs (AMD EPYC).", "r²SCAN single point, 8 runs (4 atoms, 2,420 k-points, spin-polarised): 17 to 24 s each on 4 vCPUs (AMD EPYC), summing to 2.8 min.", "r²SCAN single point, 42 runs (spin-polarised): from 14 s (8 atoms, 216 k-points) to 91 s (24 atoms, 96 k-points) on 16 vCPUs (AMD EPYC), summing to 39 min.", "Together these used 11 vCPU-hours."]}}